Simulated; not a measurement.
{"formula": "CrNb2O6", "space_group": "P4_2/mnm", "property": "phonon spectrum", "method": {"name": "harmonic phonons by finite displacements in r²SCAN+U", "program": "The DFT code for the forces and phonopy 4.13 for the interpolation, with our own scripts for the force constants and sums", "known_error": "In our tests of r²SCAN on magnetic insulators, mostly with a U, the highest optical frequency at Γ, without any longitudinal shift, was typically 1% from the measured one and at worst 35% (17 crystals), and the entropy, which lacks the spins' part, up to 22% too low (4)."}, "notes": ["The force constants are from frozen waves at 6 distinct wavevectors, on a superlattice that is at least 9 Å across.", "Its magnetic state has less symmetry than its space group, as has any distortion that comes with it, which can split modes, and where it makes two kinds of one named point, the softer is listed.", "On a superlattice under 10 Å across the displacements may be off by 5% or more, since it has few of the long waves on which they rest.", "The sums over the modes are given whether or not the crystal survives to each temperature, and leave out anharmonicity, thermal expansion and the spins' part.", "An instability between the calculated wavevectors could be missed, as could a weak one to a uniform strain.", "The Debye temperature is that of a Debye spectrum with the same mean frequency, and can lie far from the usual one, which rests on the sound waves.", "The dispersion's lines are in the reciprocal axes of the conventional cell, and run from Γ up to the wave that doubles the primitive cell. A point with * is interpolated, which is least sure for the lowest branches, and can make a real mode imaginary. On a superlattice under 10 Å across, a low mode with * can be off by half or more, as one was in our test of HfVGe. Without the LO–TO splitting, its longitudinal modes may be too low at ζ = 0, and any interpolated point is less sure.", "The remaining notes are on the crystal's structure and ground state.", "In our tests on oxides, the gap in r²SCAN with a U missed measured ones by 0.5 eV on average, and was about as often too wide as too narrow.", "r²SCAN+U can choose the wrong magnetic order, or give one to a crystal that really has none."], "caution": "Some of these results are doubtful; see the notes after them.", "values": {"has_imaginary_modes": false, "highest_frequency_cm-1": 782, "optical_frequencies_at_gamma_cm-1": [72, 72, 144, 153, 160, 160, 204, 215, 215, 239, 239, 252, 255, 264, 268, 268, 284, 291, 306, 306, 334, 334, 362, 365, 365, 370, 386, 391, 391, 403, 421, 435, 442, 442, 443, 469, 469, 476, 477, 477, 501, 501, 531, 563, 588, 665, 665, 677, 682, 686, 748], "frequencies_at_zone_boundary_cm-1": {"A": [49, 49, 89, 89, 141, 141, 163, 163, 213, 213, 232, 232, 248, 248, 254, 254, 257, 257, 273, 273, 295, 295, 316, 316, 336, 336, 356, 356, 361, 361, 399, 399, 425, 425, 431, 431, 444, 444, 451, 451, 467, 467, 479, 479, 521, 521, 640, 640, 671, 671, 677, 677, 708, 708], "M": [62, 62, 74, 74, 109, 109, 160, 160, 190, 190, 247, 247, 259, 259, 271, 271, 274, 274, 301, 301, 312, 312, 317, 317, 317, 317, 335, 335, 342, 342, 394, 394, 402, 402, 424, 424, 454, 454, 456, 456, 472, 472, 498, 498, 511, 511, 639, 639, 670, 670, 671, 671, 718, 718], "Z": [68, 68, 72, 72, 121, 121, 149, 150, 165, 168, 207, 207, 213, 222, 256, 256, 276, 276, 293, 293, 299, 304, 306, 315, 343, 343, 359, 359, 407, 407, 407, 423, 423, 425, 426, 426, 448, 448, 454, 455, 479, 479, 496, 505, 510, 510, 570, 580, 665, 665, 682, 683, 717, 723], "X": [82, 82, 151, 151, 160, 160, 166, 166, 177, 177, 190, 190, 242, 242, 252, 252, 255, 255, 281, 281, 310, 310, 332, 332, 349, 349, 353, 353, 368, 368, 405, 405, 409, 409, 415, 415, 446, 446, 489, 489, 493, 493, 506, 506, 561, 561, 607, 607, 638, 638, 694, 694, 755, 755], "R": [92, 92, 141, 141, 149, 149, 172, 172, 185, 185, 220, 220, 223, 223, 240, 240, 267, 267, 283, 283, 299, 299, 317, 317, 328, 328, 364, 364, 376, 376, 391, 391, 412, 412, 430, 430, 458, 458, 480, 480, 497, 497, 516, 516, 555, 555, 610, 610, 636, 636, 698, 698, 738, 738]}, "dispersion_cm-1": {"(ζ, 0, 0)": {"ζ = 0": [0, 0, 0, 72, 72, 144, 153, 160, 160, 204, 215, 215, 239, 239, 252, 255, 264, 268, 268, 284, 291, 305, 305, 334, 334, 362, 365, 365, 370, 386, 391, 391, 403, 421, 435, 442, 442, 443, 469, 469, 476, 477, 477, 501, 501, 531, 563, 588, 665, 665, 677, 682, 686, 748], "ζ = 1/4*": [55, 97, 102, 107, 131, 139, 155, 163, 174, 198, 200, 211, 214, 227, 252, 254, 269, 286, 287, 295, 304, 314, 324, 328, 331, 346, 355, 355, 370, 383, 388, 399, 411, 414, 425, 430, 443, 445, 475, 478, 479, 485, 502, 507, 545, 547, 575, 576, 658, 660, 688, 689, 689, 777], "ζ = 1/2": [82, 82, 151, 151, 160, 160, 166, 166, 177, 177, 190, 190, 242, 242, 252, 252, 255, 255, 281, 281, 310, 310, 332, 332, 349, 349, 353, 353, 368, 368, 405, 405, 409, 409, 415, 415, 446, 446, 489, 489, 493, 493, 506, 506, 561, 561, 607, 607, 638, 638, 694, 694, 755, 755]}, "(ζ, ζ, 0)": {"ζ = 0": [0, 0, 0, 72, 72, 144, 153, 160, 160, 204, 215, 215, 239, 239, 252, 255, 264, 268, 268, 284, 291, 305, 305, 334, 334, 362, 365, 365, 370, 386, 391, 391, 403, 421, 435, 442, 442, 443, 469, 469, 476, 477, 477, 501, 501, 531, 563, 588, 665, 665, 677, 682, 686, 748], "ζ = 1/4*": [72, 78, 96, 104, 150, 153, 160, 161, 179, 194, 207, 217, 227, 236, 248, 265, 272, 274, 286, 295, 302, 310, 315, 326, 337, 347, 347, 355, 372, 374, 390, 399, 400, 404, 410, 433, 452, 453, 471, 472, 477, 499, 510, 511, 512, 551, 576, 614, 658, 676, 678, 686, 696, 769], "ζ = 1/2": [62, 62, 74, 74, 109, 109, 160, 160, 190, 190, 247, 247, 259, 259, 271, 271, 274, 274, 301, 301, 312, 312, 317, 317, 317, 317, 335, 335, 342, 342, 394, 394, 402, 402, 424, 424, 454, 454, 456, 456, 472, 472, 498, 498, 511, 511, 639, 639, 670, 670, 671, 671, 718, 718]}, "(0, 0, ζ)": {"ζ = 0": [0, 0, 0, 72, 72, 144, 153, 160, 160, 204, 215, 215, 239, 239, 252, 255, 264, 268, 268, 284, 291, 305, 305, 334, 334, 362, 365, 365, 370, 386, 391, 391, 403, 421, 435, 442, 442, 443, 469, 469, 476, 477, 477, 501, 501, 531, 563, 588, 665, 665, 677, 682, 686, 748], "ζ = 1/4*": [40, 40, 73, 73, 79, 144, 144, 150, 167, 189, 207, 207, 224, 252, 258, 258, 263, 263, 273, 293, 301, 301, 304, 337, 339, 339, 362, 362, 390, 401, 402, 402, 413, 418, 440, 440, 440, 448, 458, 458, 478, 478, 481, 506, 506, 523, 567, 584, 665, 665, 678, 685, 694, 741], "ζ = 1/2": [68, 68, 72, 72, 121, 121, 149, 150, 165, 168, 207, 207, 213, 222, 256, 256, 276, 276, 293, 293, 299, 304, 306, 315, 343, 343, 359, 359, 407, 407, 407, 423, 423, 425, 426, 426, 448, 448, 454, 455, 479, 479, 496, 505, 510, 510, 570, 580, 665, 665, 682, 683, 717, 723]}}, "density_of_states": {"bin_width_cm-1": 40, "percent_of_modes": [0, 2, 4, 6, 6, 7, 8, 10, 8, 7, 9, 7, 8, 3, 2, 2, 4, 4, 2, 1]}, "mean_frequency_cm-1": 370, "mean_frequency_by_element_cm-1": {"Cr": 311, "Nb": 215, "O": 431}, "debye_temperature_of_the_mean_frequency_K": 709, "widest_gap_cm-1": 0, "zero_point_energy_meV_per_atom": 68.7, "vibrational_free_energy_meV_per_atom": {"50 K": 69, "100 K": 68, "200 K": 60, "298 K": 46, "600 K": -33, "1000 K": -194}, "vibrational_entropy_J_per_K_mol_atoms": {"50 K": 0.7, "100 K": 3.4, "200 K": 10.6, "298 K": 17.3, "600 K": 32.3, "1000 K": 44.4}, "isochoric_heat_capacity_J_per_K_mol_atoms": {"50 K": 1.9, "100 K": 6.5, "200 K": 14.6, "298 K": 18.9, "600 K": 23.1, "1000 K": 24.2}, "isochoric_specific_heat_at_298_K_J_per_g_K": 0.509, "mean_on_site_force_constant_N_per_m": {"Cr": 337, "Nb": 340, "O": 199}, "rms_displacement_along_one_axis_at_298_K_Å": {"Cr": 0.055, "Nb": 0.066, "O": 0.072}, "rms_displacement_along_one_axis_at_0_K_Å": {"Cr": 0.036, "Nb": 0.034, "O": 0.054}, "rms_displacement_by_axis_at_298_K_Å": {"Cr": {"c": 0.054, "perpendicular to c": 0.055}, "Nb": {"c": 0.062, "perpendicular to c": 0.068}, "O": {"c": 0.069, "perpendicular to c": 0.073}}}, "structure": {"cell": {"a": 4.702, "c": 9.088}, "sites": [["Cr", "2a", 0, 0, 0], ["Nb", "4e", 0, 0, 0.3388], ["O", "4f", 0.2943, 0.2943, 0], ["O", "8j", 0.3014, 0.3014, 0.3341]], "relaxed_in": "r²SCAN+U (U = 1 eV on Cr)", "starting_structure": "a calculated one from the Open Quantum Materials Database"}, "ground_state": {"method": "r²SCAN+U", "program": "dft", "energy_above_hull_meV_per_atom": 4, "magnetic_order": "antiferromagnetic"}, "notes_on_the_results": {"notes": ["With so small a gap the electrons are smeared by 0.15 eV, as a metal's are, which can put some of them across it.", "The band gap in r²SCAN+U is too small for Born charges, so the LO–TO splitting is left out near Γ, and the top of each band of modes may be too low. So may the highest frequency, and any gap between the bands may be too wide or not be real.", "The zone's boundary is listed only where a wave doubles the cell. The softest mode there has 90% of its kinetic energy on Nb, and moves the atoms mostly perpendicular to c. Nb moves furthest.", "The spectrum has no gap wider than 6 cm⁻¹.", "The forces are those of its calculated antiferromagnetic order at 0 K."]}, "run_times": {"this_property": ["r²SCAN+U single point, 74 runs (spin-polarised): from 46 s (36 atoms, 128 k-points) to 4.0 min (72 atoms, 64 k-points) on 16 vCPUs (AMD EPYC), summing to 2.5 h.", "phonopy, phonon spectrum and thermal properties from given force constants (18 atoms): 2 s on 4 vCPUs (AMD EPYC).", "phonopy, phonon density of states from given force constants (18 atoms): 2 s on 4 vCPUs (AMD EPYC).", "phonopy, phonon dispersion from given force constants (18 atoms): 2 s on 4 vCPUs (AMD EPYC).", "Together these used 40 vCPU-hours."]}}